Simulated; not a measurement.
{"formula": "TiB", "space_group": "Pnma", "property": "relaxed structure and ground state", "method": {"name": "r²SCAN", "program": "ABINIT 10.8.3", "in_general": "The crystal is relaxed with density functional theory in ABINIT, a plane-wave PAW code, using r²SCAN, a meta-GGA functional, with spin. DFT starts from a learned potential's guess (PET-MAD or PET-OMat) where that lies near the starting structure, and from the starting structure too where the guess goes far. A few collinear magnetic orders are tried wherever a moment survives, and the relaxation keeps the starting symmetry unless such an order lowers it. All this is at 0 K, for perfectly ordered crystals, without zero-point energy, spin–orbit coupling, a Hubbard U or long-range dispersion forces. ABINIT's PAW files are the JTH set, which was made with PBE."}, "values": {"volume_Å3_per_atom": 10.65, "density_g_per_cm3": 4.57, "formation_energy_eV_per_atom": -0.886, "band_gap_eV": 0.0, "magnetic_order": "none"}, "structure": {"cell": {"a": 6.113, "b": 3.052, "c": 4.567}, "sites": [["Ti", "4c", 0.1775, 0.25, 0.1226], ["B", "4c", 0.0299, 0.25, 0.5991]], "relaxed_in": "r²SCAN", "starting_structure": "a measured one from the Crystallography Open Database", "before_relaxation": {"space_group": "Pnma", "cell": {"a": 6.12, "b": 3.06, "c": 4.56}, "sites": [["Ti", "4c", 0.177, 0.25, 0.123], ["B", "4c", 0.029, 0.25, 0.603]]}}, "measured": ["Measured at an unlisted temperature: a = 6.120 Å, b = 3.060 Å and c = 4.560 Å (Wyckoff, Crystal Structures, volume 1, 1963; COD 9008946). The relaxed volume is 0.2% smaller. In the measured cell, the relaxed fractional coordinates put every atom within 0.02 Å of its measured place."], "notes_on_the_results": {"notes": ["Relaxed TiB: space group Pnma, 8 atoms in the primitive cell, 10.65 Å³ per atom, 4.57 g/cm³", "Neighbours: Ti has 7 B at 2.35 to 2.56 Å and 10 Ti at 2.88 to 3.27 Å. B has 2 B at 1.81 Å (115° apart) and 7 Ti at 2.35 to 2.56 Å.", "Formation energy: −0.886 eV per atom, from ω-Ti (space group P6/mmm, lower in r²SCAN than its usual form) and α-rhombohedral B (space group R-3m).", "Magnetism: no moments. No lower state came from starting with parallel spins.", "Band gap (r²SCAN): none, so it is a metal. The density of states at the Fermi level, averaged over about 0.1 eV, is 0.46 per eV per atom."]}, "run_times": {"this_calculation": ["ABINIT, r²SCAN single point, 4 runs (8 atoms): from 43 s (280 k-points, light settings) to 3.1 min (280 k-points, spin-polarised, light settings) on 16 vCPUs, summing to 7.5 min.", "The learned potential PET-OMat, finite-difference Hessian to precondition DFT's relaxation (8 atoms): 9 s on 4 vCPUs (Intel Xeon).", "ABINIT, r²SCAN relaxation (8 atoms, 240 k-points, 2 steps): 2.3 min on 16 vCPUs (AMD EPYC).", "ABINIT, r²SCAN single point with band energies (8 atoms, 500 k-points, bands at 212 k-points): 3.0 min on 16 vCPUs (AMD EPYC).", "Together these used 3.4 vCPU-hours."]}}